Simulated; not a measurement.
{"molecule": "W(SiMe3)F5", "what": "How pentafluoro(trimethylsilyl)tungsten ionises, takes up an electron and breaks into ions, in the gas", "formula": "C3H9F5SiW", "ligands": {"SiMe3": "trimethylsilyl"}, "about": "Each species is calculated as one molecule in vacuum, in its lowest form found. Molecules are chosen to fill series, and some have never been made.", "series": ["The ions of WF5X, in the gas", "Ions by the loss of X from WF5X, in the gas", "Ions by the loss of F from WF5X, in the gas"], "method": {"program": "PySCF 2.15.1, with density fitting. Our own code converges most of its orbitals, by direct minimisation, moves the atoms, and does some of its sums in a faster order.", "structures": "Relaxed in ωB97X-D3(BJ) and def2-TZVP (def2-SVP on C and H past 12 atoms), with core potentials beyond Kr, and with diffuse s and p functions for an anion. Differences of its forces gave the harmonic vibrations. Hirshfeld's charges and spins rest on spherical, spin-restricted Hartree–Fock atoms in their ground configurations, with fractional fillings.", "search": "A neutral's shapes, conformers and spins were searched with the learned potential OrbMol-v2, and then with DFT. Each ion was relaxed in its likely spins, first in def2-SVP, from the neutral's structure, from forms that the potential proposed and, with up to 8 atoms, from stretched and bent ones. It's the lowest form that any start reached, even if its bonds changed. Other isomers weren't searched for, and may lie lower.", "energies": "Differences of single points on those structures, with all electrons and scalar relativity (X2C), in x2c-TZVPPall with diffuse s, p and d functions (on H, x2c-TZVPall with a diffuse s). Each electronic state is the lowest found in ωB97X-D3(BJ), and the other methods start from it. Open shells are unrestricted, and so is a singlet where that was found to lower it. The main method is ωB97M-V, whose VV10 term is added after convergence, and B2GP-PLYP is a double hybrid. Each species has the spin that is lowest in ωB97M-V, unless all three other functionals put another lower. PBE0, and r²SCAN more so, tend to spread a hole or an extra electron too widely, which makes such ions too stable. An anion counts only if it holds its electron, in ωB97M-V and at its own structure, since the energy of one that doesn't depends on the basis.", "shared_terms": "Every method's value includes the same spin–orbit shift, from two-component X2C with Boettger's screening, in a split-valence basis, with 30% exact and 70% non-collinear Slater exchange, whose spin part is scaled where a transition metal's spin would otherwise change. In tests that scaling itself lowered a state by up to 0.14 eV (2% of an ionisation energy), and which states had it isn't recorded. The shift can also miss much of a degenerate level's lowering, which matters most in small radicals of heavy metals. Adiabatic values and thresholds are for 0 K, with the same unscaled zero-point energies. Vertical ones have none. An affinity is positive where the anion lies below the neutral.", "neutrals_whose_search_was_refined_in_PBE0-D3(BJ)_in_dft": ["W(SiMe3)F5", "WF5", "SiMe3"]}, "checks_against_measurements": ["On 24 measured vertical ionisation energies of transition metals' compounds (d⁰ and d¹⁰ halides and oxides, metallocenes and two carbonyls), ωB97M-V is off by a mean of 0.22 eV (2.3%), which passes the limit of 5% that was set beforehand, as do its trends. It had no case like this one, so this counts as unchecked.", "On 23 measured adiabatic ionisation energies of transition metals' compounds (small oxides, carbonyls, Cp compounds and three monofluorides), ωB97M-V is off by a mean of 0.22 eV (2.9%), which passes the limit of 5% that was set beforehand, as do its trends. It had no case like this one, so this counts as unchecked.", "On 36 measured adiabatic electron affinities of transition metals' compounds (mostly oxides and carbonyls, with only two halides), ωB97M-V is off by a mean of 0.20 eV (9.8%), which passes the limit of 12% that was set beforehand, as do its trends. It had no case like this one, so this counts as unchecked.", "On 14 measured vertical detachment energies (two thirds of them of metal halides' closed-shell anions), ωB97M-V is off by a mean of 0.13 eV (2.7%), but that is too few to judge. It gave no value for 1 more. Its mean signed error is -2.0%, and its largest is 0.22 eV. Its differences between related molecules are 17% off, and 5 of the 5 that are clearly not zero have the right sign. The other methods' mean errors are PBE0-D3(BJ) 11.1% on 14, r²SCAN-D4 15.0% on 14, B2GP-PLYP-D3(BJ) 5.4% on 14, CCSD(T) 1.2% on 14.", "On 16 measured thresholds of dissociative ionisation (of halomethanes, three hydrides and three carbonyls), ωB97M-V is off by a mean of 0.25 eV (2.1%), which passes the limit of 3% that was set beforehand, as do its trends. It had no case like this one, so this counts as unchecked.", "Vertical affinities and the other thresholds have no check of their own."], "check_of_the_search": "120 of these molecules, of up to 25 atoms, were drawn at random and calculated again from other starts, with twice the search. Of 63 main-group ones, 59 kept their ionisation energies and adiabatic affinity within 0.05 eV (about 0.5% of an ionisation energy), and in 1 a value changed by over 0.2 eV or only one search found the ion. Of 57 with a transition metal, 54 kept their ionisation energies and adiabatic affinity within 0.05 eV (about 0.5% of an ionisation energy), and in none a value changed by over 0.2 eV or only one search found the ion.", "check_in_a_second_code": "Psi4 1.11 repeated ωB97M-V's single points for 56 small molecules drawn at random, from its own first guess and with no search for the electronic state. Of 99 adiabatic ionisation energies and affinities, 88 agree within 0.02 eV (about 0.2% of an ionisation energy, or 1% of an affinity), and 9 differ by over 0.1 eV. In 8 of those Psi4's total energies are the higher, as they would be if it stopped in a higher state. The median difference is 0.3 meV. ", "doubts": ["Some of these results are doubtful; see the notes after them."], "ionisation": {"vertical_ionisation_energy": {"eV": {"ωB97M-V": 9.77, "PBE0-D3(BJ)": 9.58, "r²SCAN-D4": 9.33, "B2GP-PLYP-D3(BJ)": 9.72}, "agreement": "They agree on its sign, and span 0.44 eV (5% of ωB97M-V's).", "of_which_eV": {"spin–orbit": 0.02}}, "adiabatic_ionisation_energy": {"the_ion_is": "rearranged", "eV": {"ωB97M-V": 6.68, "PBE0-D3(BJ)": 6.83, "r²SCAN-D4": 6.98, "B2GP-PLYP-D3(BJ)": 6.84}, "agreement": "They agree on its sign, and span 0.30 eV (4% of ωB97M-V's).", "of_which_eV": {"zero-point": 0.0, "spin–orbit": -0.05}}, "the_ion's_relaxation_from_the_neutral's_structure_in_ωB97M-V_eV": -3.01, "the_orbital_that_is_emptied_in_ωB97M-V": {"percent_on": {"W 5d": 36, "Si 3p": 20, "F 2p": 16, "C 2p": 10, "W 6s": 7, "H 1s": 5, "beyond the free atoms' filled and partly filled shells": 6}, "rms_radius_Å": 1.9, "without_that_electron_it_is_a": "doublet"}, "notes": ["W(SiMe3)F5⁺ has 1 new Si–F contact at a bonding distance (1.80 Å).", "A spectrum is unlikely to show the adiabatic value, since that form is so unlike the neutral, and a barrier may lie between them."]}, "attachment": {"vertical_electron_affinity": {"eV": {"ωB97M-V": 2.04, "PBE0-D3(BJ)": 1.93, "r²SCAN-D4": 1.69, "B2GP-PLYP-D3(BJ)": 1.93}, "agreement": "They agree on its sign, and span 0.35 eV (17% of ωB97M-V's).", "of_which_eV": {"spin–orbit": 0.05}}, "adiabatic_electron_affinity": {"eV": {"ωB97M-V": 2.73, "PBE0-D3(BJ)": 2.58, "r²SCAN-D4": 2.39, "B2GP-PLYP-D3(BJ)": 2.61}, "agreement": "They agree on its sign, and span 0.34 eV (12% of ωB97M-V's).", "of_which_eV": {"zero-point": 0.07, "spin–orbit": 0.0}}, "anion's_vertical_detachment_energy": {"eV": {"ωB97M-V": 3.48, "PBE0-D3(BJ)": 3.31, "r²SCAN-D4": 3.0, "B2GP-PLYP-D3(BJ)": 3.3}, "agreement": "They agree on its sign, and span 0.48 eV (14% of ωB97M-V's).", "of_which_eV": {"spin–orbit": 0.02}}, "the_ion's_relaxation_from_the_neutral's_structure_in_ωB97M-V_eV": -0.67, "the_extra_electron's_orbital_in_the_relaxed_anion_in_ωB97M-V": {"percent_on": {"W 5d": 72, "F 2p": 22, "beyond the free atoms' filled and partly filled shells": 5}, "rms_radius_Å": 1.4, "without_that_electron_it_is_a": "singlet"}}, "breaking": {"a_threshold_is": "The least energy that an electron has to bring, for two parts at rest in their lowest forms. An ion can appear later than that, since no barrier or rate of breaking is calculated, and attachment happens only at the molecule's resonances, which aren't calculated either. A negative threshold means that the step gives out energy. To break a bond into neutrals or an ion pair, an electron usually has to excite the molecule first, which can take several eV more than the energy given. Only the breaks that are listed were calculated, and another, such as one within a ligand or the loss of H2 or HX, may need less.", "breaks": [{"parts": [{"species": "WF5", "name": "tungsten pentafluoride", "spins": {"WF5": "doublet", "WF5⁺": "singlet", "WF5⁻": "triplet"}, "in_ωB97M-V_eV": {"adiabatic ionisation energy": 9.18, "adiabatic electron affinity": 2.35}}, {"species": "SiMe3", "name": "trimethylsilyl radical", "spins": {"SiMe3": "doublet", "SiMe3⁺": "singlet", "SiMe3⁻": "singlet"}, "in_ωB97M-V_eV": {"adiabatic ionisation energy": 6.05, "adiabatic electron affinity": 0.92}}], "thresholds": [{"bond dissociation energy at 0 K": "W(SiMe3)F5 → WF5 + SiMe3", "eV": {"ωB97M-V": 1.96, "PBE0-D3(BJ)": 1.89, "r²SCAN-D4": 2.03, "B2GP-PLYP-D3(BJ)": 2.06}, "agreement": "They agree on its sign, and span 0.17 eV (9% of ωB97M-V's).", "of_which_eV": {"zero-point": -0.09, "spin–orbit": -0.09}}, {"dissociative ionisation": "e⁻ + W(SiMe3)F5 → WF5⁺ + SiMe3 + 2 e⁻", "eV": {"ωB97M-V": 11.15, "PBE0-D3(BJ)": 10.9, "r²SCAN-D4": 10.73, "B2GP-PLYP-D3(BJ)": 11.05}, "agreement": "They agree on its sign, and span 0.42 eV (4% of ωB97M-V's).", "of_which_eV": {"zero-point": -0.03, "spin–orbit": -0.02}, "dissociation_energy_of_W(SiMe3)F5⁺_into_these_in_ωB97M-V_eV": 4.47}, {"dissociative ionisation": "e⁻ + W(SiMe3)F5 → WF5 + SiMe3⁺ + 2 e⁻", "eV": {"ωB97M-V": 8.01, "PBE0-D3(BJ)": 8.13, "r²SCAN-D4": 8.32, "B2GP-PLYP-D3(BJ)": 8.22}, "agreement": "They agree on its sign, and span 0.31 eV (4% of ωB97M-V's).", "of_which_eV": {"zero-point": -0.11, "spin–orbit": -0.09}, "dissociation_energy_of_W(SiMe3)F5⁺_into_these_in_ωB97M-V_eV": 1.33}, {"dissociative attachment": "e⁻ + W(SiMe3)F5 → WF5⁻ + SiMe3", "eV": {"ωB97M-V": -0.38, "PBE0-D3(BJ)": -0.35, "r²SCAN-D4": -0.1, "B2GP-PLYP-D3(BJ)": -0.21}, "agreement": "They agree on its sign, and span 0.28 eV (74% of ωB97M-V's).", "of_which_eV": {"zero-point": -0.12, "spin–orbit": -0.03}, "dissociation_energy_of_W(SiMe3)F5⁻_into_these_in_ωB97M-V_eV": 2.34}, {"dissociative attachment": "e⁻ + W(SiMe3)F5 → WF5 + SiMe3⁻", "eV": {"ωB97M-V": 1.04, "PBE0-D3(BJ)": 1.18, "r²SCAN-D4": 1.34, "B2GP-PLYP-D3(BJ)": 1.29}, "agreement": "They agree on its sign, and span 0.30 eV (29% of ωB97M-V's).", "of_which_eV": {"zero-point": -0.15, "spin–orbit": -0.09}, "dissociation_energy_of_W(SiMe3)F5⁻_into_these_in_ωB97M-V_eV": 3.77}, {"ion pair": "e⁻ + W(SiMe3)F5 → WF5⁻ + SiMe3⁺ + e⁻", "eV": {"ωB97M-V": 5.67, "PBE0-D3(BJ)": 5.89, "r²SCAN-D4": 6.2, "B2GP-PLYP-D3(BJ)": 5.95}, "agreement": "They agree on its sign, and span 0.53 eV (9% of ωB97M-V's).", "of_which_eV": {"zero-point": -0.14, "spin–orbit": -0.03}}]}, {"parts": [{"species": "W(SiMe3)F4", "name": "tetrafluoro(trimethylsilyl)tungsten", "spins": {"W(SiMe3)F4": "doublet", "W(SiMe3)F4⁺": "singlet", "W(SiMe3)F4⁻": "triplet"}, "in_ωB97M-V_eV": {"adiabatic ionisation energy": 7.71, "adiabatic electron affinity": 2.25}}, {"species": "F", "name": "fluorine atom", "spins": {"F": "doublet", "F⁺": "triplet", "F⁻": "singlet"}, "in_ωB97M-V_eV": {"adiabatic ionisation energy": 17.43, "adiabatic electron affinity": 3.34}}], "thresholds": [{"bond dissociation energy at 0 K": "W(SiMe3)F5 → W(SiMe3)F4 + F", "eV": {"ωB97M-V": 4.23, "PBE0-D3(BJ)": 4.21, "r²SCAN-D4": 4.58, "B2GP-PLYP-D3(BJ)": 4.28}, "agreement": "They agree on its sign, and span 0.37 eV (9% of ωB97M-V's).", "of_which_eV": {"zero-point": -0.09, "spin–orbit": -0.03}}, {"dissociative ionisation": "e⁻ + W(SiMe3)F5 → W(SiMe3)F4⁺ + F + 2 e⁻", "eV": {"ωB97M-V": 11.94, "PBE0-D3(BJ)": 11.84, "r²SCAN-D4": 12.04, "B2GP-PLYP-D3(BJ)": 11.93}, "agreement": "They agree on its sign, and span 0.20 eV (2% of ωB97M-V's).", "of_which_eV": {"zero-point": -0.06, "spin–orbit": -0.03}, "dissociation_energy_of_W(SiMe3)F5⁺_into_these_in_ωB97M-V_eV": 5.26}, {"dissociative ionisation": "e⁻ + W(SiMe3)F5 → W(SiMe3)F4 + F⁺ + 2 e⁻", "eV": {"ωB97M-V": 21.66, "PBE0-D3(BJ)": 21.64, "r²SCAN-D4": 22.1, "B2GP-PLYP-D3(BJ)": 21.65}, "agreement": "They agree on its sign, and span 0.46 eV (2% of ωB97M-V's).", "of_which_eV": {"zero-point": -0.09, "spin–orbit": -0.02}, "dissociation_energy_of_W(SiMe3)F5⁺_into_these_in_ωB97M-V_eV": 14.99}, {"dissociative attachment": "e⁻ + W(SiMe3)F5 → W(SiMe3)F4⁻ + F", "eV": {"ωB97M-V": 1.98, "PBE0-D3(BJ)": 2.07, "r²SCAN-D4": 2.53, "B2GP-PLYP-D3(BJ)": 2.11}, "agreement": "They agree on its sign, and span 0.55 eV (28% of ωB97M-V's).", "of_which_eV": {"zero-point": -0.14, "spin–orbit": 0.01}, "dissociation_energy_of_W(SiMe3)F5⁻_into_these_in_ωB97M-V_eV": 4.71}, {"dissociative attachment": "e⁻ + W(SiMe3)F5 → W(SiMe3)F4 + F⁻", "eV": {"ωB97M-V": 0.9, "PBE0-D3(BJ)": 0.99, "r²SCAN-D4": 1.29, "B2GP-PLYP-D3(BJ)": 0.92}, "agreement": "They agree on its sign, and span 0.39 eV (43% of ωB97M-V's).", "of_which_eV": {"zero-point": -0.09, "spin–orbit": -0.02}, "dissociation_energy_of_W(SiMe3)F5⁻_into_these_in_ωB97M-V_eV": 3.63}, {"ion pair": "e⁻ + W(SiMe3)F5 → W(SiMe3)F4⁺ + F⁻ + e⁻", "eV": {"ωB97M-V": 8.61, "PBE0-D3(BJ)": 8.62, "r²SCAN-D4": 8.75, "B2GP-PLYP-D3(BJ)": 8.58}, "agreement": "They agree on its sign, and span 0.17 eV (2% of ωB97M-V's).", "of_which_eV": {"zero-point": -0.06, "spin–orbit": -0.03}}]}], "notes": ["In ωB97M-V the lowest dissociative ionisation here is e⁻ + W(SiMe3)F5 → WF5 + SiMe3⁺ + 2 e⁻, at 8.01 eV. It's the lowest in the other methods too.", "In ωB97M-V the lowest dissociative attachment here is e⁻ + W(SiMe3)F5 → WF5⁻ + SiMe3, at -0.38 eV. It's the lowest in the other methods too."]}, "structures": [{"species": "W(SiMe3)F5", "spin": "singlet", "in_ωB97X-D3(BJ)": {"parts": [{"part": "W", "count": 1, "Hirshfeld_charge_e": 0.79}, {"part": "SiMe3", "count": 1, "distances_Å": {"W–Si": 2.577}, "Hirshfeld_charge_e": 0.15}, {"part": "F", "count": 2, "distances_Å": {"W–F": 1.851}, "Hirshfeld_charge_e": -0.18}, {"part": "F", "count": 2, "distances_Å": {"W–F": 1.879}, "Hirshfeld_charge_e": -0.19}, {"part": "F", "count": 1, "distances_Å": {"W–F": 1.864}, "Hirshfeld_charge_e": -0.2}], "angles_degrees": {"F–W–F": [81, 83, 111, 115, 117, 160, 161], "F–W–Si": [75, 96, 97, 137]}, "zero_point_energy_eV": 3.386, "atoms_Å": "W 0.000 0.000 0.000; C -2.491 -1.657 -1.944; Si -1.511 -2.048 -0.408; C -2.592 -2.180 1.104; C -0.379 -3.505 -0.622; H -1.824 -1.493 -2.803; H -3.109 -0.758 -1.808; H -3.160 -2.502 -2.180; H -1.985 -2.317 2.011; H -3.212 -1.279 1.234; H -3.266 -3.047 1.002; H -0.981 -4.410 -0.811; H 0.297 -3.358 -1.476; H 0.223 -3.675 0.282; F -1.001 1.174 -1.022; F 0.515 -0.651 -1.685; F 0.437 -1.217 1.363; F 1.831 0.329 0.109; F -1.015 0.776 1.340"}}, {"species": "W(SiMe3)F5⁺", "spin": "doublet", "⟨S²⟩_in_ωB97M-V": 0.75, "starts_relaxed": {"by the learned potential": 17, "by DFT": 2}, "in_ωB97X-D3(BJ)": {"parts": [{"part": "W", "count": 1, "Hirshfeld_charge_e": 1.06, "Hirshfeld_spin": 0.78}, {"part": "SiMe3", "count": 1, "distances_Å": {"W–Si": 3.653}, "Hirshfeld_charge_e": 0.51, "Hirshfeld_spin": 0.0}, {"part": "F", "count": 2, "distances_Å": {"W–F": 1.802}, "Hirshfeld_charge_e": -0.1, "Hirshfeld_spin": 0.01}, {"part": "F", "count": 1, "distances_Å": {"W–F": 2.067}, "Hirshfeld_charge_e": -0.1, "Hirshfeld_spin": 0.03}, {"part": "F", "count": 2, "distances_Å": {"W–F": 1.828}, "Hirshfeld_charge_e": -0.12, "Hirshfeld_spin": 0.07}], "angles_degrees": {"F–W–F": [83, 85, 86, 94, 95, 98, 111, 112, 134, 178], "F–W–Si": [18, 68, 83, 100, 163]}, "zero_point_energy_eV": 3.381, "atoms_Å": "W 0.000 0.000 0.000; C -0.771 -2.298 -4.185; Si -0.001 -2.617 -2.549; C -1.027 -3.554 -1.339; C 1.798 -2.995 -2.545; H -0.185 -1.579 -4.776; H -1.802 -1.926 -4.087; H -0.810 -3.243 -4.753; H -0.557 -3.612 -0.345; H -2.040 -3.133 -1.244; H -1.140 -4.590 -1.702; H 1.954 -3.988 -2.999; H 2.368 -2.267 -3.143; H 2.211 -3.029 -1.526; F -1.768 -0.348 0.043; F -0.033 -0.971 -1.824; F 1.008 -1.437 0.511; F 1.003 1.239 -0.837; F -0.018 0.885 1.598"}}, {"species": "W(SiMe3)F5⁻", "spin": "doublet", "⟨S²⟩_in_ωB97M-V": 0.75, "starts_relaxed": {"by the learned potential": 21, "by DFT": 4}, "in_ωB97X-D3(BJ)": {"parts": [{"part": "W", "count": 1, "Hirshfeld_charge_e": 0.57, "Hirshfeld_spin": 0.79}, {"part": "SiMe3", "count": 1, "distances_Å": {"W–Si": 2.548}, "Hirshfeld_charge_e": -0.26, "Hirshfeld_spin": 0.03}, {"part": "F", "count": 1, "distances_Å": {"W–F": 1.866}, "Hirshfeld_charge_e": -0.21, "Hirshfeld_spin": 0.0}, {"part": "F", "count": 2, "distances_Å": {"W–F": 1.924}, "Hirshfeld_charge_e": -0.28, "Hirshfeld_spin": 0.07}, {"part": "F", "count": 1, "distances_Å": {"W–F": 1.911}, "Hirshfeld_charge_e": -0.23, "Hirshfeld_spin": 0.01}, {"part": "F", "count": 1, "distances_Å": {"W–F": 1.955}, "Hirshfeld_charge_e": -0.32, "Hirshfeld_spin": 0.04}], "angles_degrees": {"F–W–F": [79, 86, 90, 95, 114, 166, 170], "F–W–Si": [74, 92, 93, 154]}, "zero_point_energy_eV": 3.319, "atoms_Å": "W 0.000 0.000 0.000; C -2.826 -1.713 -1.738; Si -1.602 -1.957 -0.310; C -2.627 -2.237 1.252; C -0.660 -3.558 -0.659; H -2.287 -1.582 -2.691; H -3.433 -0.808 -1.575; H -3.508 -2.576 -1.840; H -1.958 -2.410 2.110; H -3.233 -1.345 1.476; H -3.301 -3.106 1.149; H -1.342 -4.423 -0.746; H -0.085 -3.469 -1.595; H 0.056 -3.755 0.154; F -0.747 0.909 -1.448; F 1.249 -0.709 -1.281; F 0.455 -1.256 1.366; F 1.455 0.953 0.893; F -1.276 0.960 1.075"}}], "notes_on_the_results": {"doubts": ["The methods disagree on the spin of W(SiMe3)F4⁺: the triplet is lower in ωB97M-V, by up to 0.12 eV. The relaxed W(SiMe3)F4⁺ is taken as the singlet in every method."]}, "run_times": ["ωB97X-D3(BJ) relaxations of a neutral species, with its vibrations, and its single points in four functionals and with spin–orbit coupling, and its ions at that structure, its Hartree–Fock orbitals and its dipole in small fields, in PySCF, 2 runs (18 to 19 atoms): 1,578 to 1,992 s each on 16 vCPUs (AMD EPYC).", "search over the ions' shapes, conformers and spins, with the learned potential OrbMol-v2, 4 runs (6 to 19 atoms): 31 to 142 s each on 4 vCPUs (AMD EPYC).", "ωB97X-D3(BJ) relaxations of a cation, with its vibrations, and its single points in four functionals and with spin–orbit coupling, in PySCF, 2 runs (18 to 19 atoms): 1,071 to 1,814 s each on 16 vCPUs (AMD EPYC).", "ωB97X-D3(BJ) relaxations of an anion, with its vibrations, and its single points in four functionals and with spin–orbit coupling, in PySCF, 2 runs (18 to 19 atoms): 1,958 to 2,568 s each on 16 vCPUs (AMD EPYC).", "ωB97X-D3(BJ) relaxations of a neutral species, with its vibrations, and its single points in four functionals and with spin–orbit coupling, and its ions at that structure, its Hartree–Fock orbitals and its dipole in small fields, in PySCF (6 atoms): 899 s on 8 vCPUs (AMD EPYC).", "ωB97X-D3(BJ) relaxations of a cation, with its vibrations, and its single points in four functionals and with spin–orbit coupling, in PySCF (6 atoms): 441 s on 8 vCPUs (AMD EPYC).", "ωB97X-D3(BJ) relaxations of an anion, with its vibrations, and its single points in four functionals and with spin–orbit coupling, in PySCF (6 atoms): 1,505 s on 8 vCPUs (AMD EPYC).", "ωB97X-D3(BJ) relaxations of a neutral species, with its vibrations, and its single points in four functionals and with spin–orbit coupling, and its ions at that structure, its Hartree–Fock orbitals and its dipole in small fields, in PySCF, 2 runs (1 to 13 atoms): 14 to 498 s each on 4 vCPUs (AMD EPYC).", "ωB97X-D3(BJ) relaxations of a cation, with its vibrations, and its single points in four functionals and with spin–orbit coupling, in PySCF, 2 runs (1 to 13 atoms): 10 to 216 s each on 4 vCPUs (AMD EPYC).", "ωB97X-D3(BJ) relaxations of an anion, with its vibrations, and its single points in four functionals and with spin–orbit coupling, in PySCF, 2 runs (1 to 13 atoms): 13 to 260 s each on 4 vCPUs (AMD EPYC).", "search over shapes, conformers and spins, with the learned potential OrbMol-v2 (18 atoms): 38 s on 4 vCPUs (AMD EPYC)."]}